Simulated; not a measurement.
{"formula": "CaAg2Au", "space_group": "P2_1/c", "property": "Mössbauer parameters", "of": {"nucleus": "197Au"}, "method": {"name": "r²SCAN", "program": "dft", "known_error": "Those of linear gold(I) were 11 to 38% too small, and those of square-planar gold(III) up to 1.9 mm/s off, most of all where the measured one is near zero."}, "notes": ["Spin–orbit coupling is left out, which can move the gradients at and beside Au. In our tests it moved some heavy elements' by next to nothing, and Bi's in Bi₂Se₃ by over half.", "The line was fitted to shifts from −1.47 to +2.45 mm/s, so one outside that range may be further off."], "values": {"sites": {"Au": {"isomer_shift_mm_per_s": null, "quadrupole_splitting_mm_per_s": -1.9, "Vzz_1e21_V_per_m2": -16.9, "asymmetry": 0.59, "Vzz_axis": "towards a neighbouring Ag"}}}, "structure": {"cell": {"a": 5.343, "b": 8.486, "c": 8.899, "beta": 123.26}, "sites": [["Ca", "4e", 0.1387, 0.0755, 0.2477], ["Ag", "4e", 0.2682, 0.0813, 0.6548], ["Ag", "4e", 0.4199, 0.1492, 0.023], ["Au", "4e", 0.2122, 0.7474, 0.6101]], "relaxed_in": "r²SCAN", "starting_structure": "a calculated one from the Alexandria database"}, "ground_state": {"method": "r²SCAN", "program": "dft", "energy_above_hull_meV_per_atom": 43, "magnetic_order": "none"}, "notes_on_the_results": {"notes": ["The parameters are for atoms at rest. Velocities are for the γ ray of 77.3 keV. The splitting has the sign of eQVzz, for the ground level's tabulated quadrupole moment Q of +547 mb (Stone, IAEA, INDC(NDS)-0833, 2021).", "At Au the isomer shift comes out as +4.29 mm/s.", "By Löwdin's projections in the DFT code, Au's d orbitals hold 9.75 electrons, and dxy + dx²−y² − (dxz + dyz)/2 − dz² is +0.01, with z along the axis of Vzz. These counts move charge from anions to cations, so they compare only between sites with like neighbours, and to about 0.03 electron. A positive imbalance makes Vzz more positive, but uneven p orbitals, which aren't counted, often outweigh it.", "The isomer shift is against a source in Pt, from the density at the nucleus by a straight line that is fitted to the measured shifts of 12 sites. It misses those by nearly a fifth of their range, so the shift isn't given as a value."]}, "run_times": {"this_property": ["r²SCAN single point with electric field gradients (16 atoms, 588 k-points): 43 s on 16 vCPUs (Intel Xeon).", "r²SCAN single point with electric field gradients on a coarser k-mesh as a check (16 atoms, 270 k-points): 86 s on 4 vCPUs (Intel Xeon).", "r²SCAN single point (16 atoms, 270 k-points): 63 s on 16 vCPUs (Intel Xeon).", "Together these used 34 vCPU-minutes."]}}